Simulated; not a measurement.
{"formula": "AgIn3P2Te2", "space_group": "P-4m2", "property": "point defect", "of": {"defect": "In on Ag's site"}, "method": {"name": "HSE06 supercell at one k-point, with the atoms held where r²SCAN+rVV10 left them after a search in PBEsol, and corrected for its size", "program": "VASP 6.6.1, with our DFT code for the band gap and the permittivities, and pydefect 0.10.1 for the correction", "known_error": "This sort of defect wasn't checked systematically, but donors' levels deeper than 0.1 eV were 0.3 eV from measured ones on average, and anion vacancies' 0.5 eV."}, "notes": ["Charges from +2 to 0 were calculated, in a supercell of 48 atoms whose images lie 9.6 Å apart. There, at one mean-value k-point, away from Γ, VASP relaxed eleven defect structures with PBEsol, and then, with r²SCAN+rVV10, the best at each charge that the defect held. A relaxation stops, often at its first step in the second functional, once it is predicted to gain under 4 meV more in the first or 8 meV in the second, and that gain is counted. One that runs out of steps may have up to 50 meV left. The size correction (after Kumagai and Oba) uses a static permittivity of 11.1 to 11.6 by axis, from our DFT code's perturbation theory with r²SCAN. That functional gives this crystal a direct gap of only 0.35 eV, so the permittivity is a rough one, from a coarse k-mesh that avoids the points of high symmetry.", "Only the nearest neighbours are listed, so longer bonds may be left out.", "A shallow level's depth isn't the hybrid's own, since the model takes its mass and permittivity from the study in r²SCAN.", "The remaining notes are on the crystal's structure and ground state.", "The ground state's two gaps alone don't show whether spin–orbit coupling has inverted the bands.", "r²SCAN+rVV10 puts Cu's and Ag's filled d levels too high, so such a compound's gap is typically 0.6 to 1.1 eV too narrow, and can close.", "With spin–orbit coupling a gap in r²SCAN+rVV10 is usually too narrow, unless the bands are inverted, so it needn't be nearer the real one than the gap without."], "caution": "Some of these results are doubtful; see the notes after them.", "structure": {"cell": {"a": 4.301, "c": 12.629}, "sites": [["Ag", "1a", 0, 0, 0], ["In", "1d", 0, 0, 0.5], ["In", "2f", 0.5, 0.5, 0.2755], ["P", "2g", 0, 0.5, 0.3877], ["Te", "2g", 0, 0.5, 0.8642]], "relaxed_in": "r²SCAN+rVV10", "starting_structure": "a calculated one, made by putting other elements into a structure from the Materials Project or the Crystallography Open Database and relaxing it with the learned potential PET-OMat"}, "values": {"host_band_gap_eV": 0.72, "stable_charges": [2, 1, 0], "further_charges_may_be_stable": true, "transition_levels": [{"charges": "+2/+1", "above_valence_band_eV": 0.69, "below_conduction_band_eV": 0.04, "kind": "shallow donor"}, {"charges": "+1/0", "above_valence_band_eV": 0.72, "below_conduction_band_eV": 0.0, "kind": "shallow donor"}]}, "ground_state": {"method": "r²SCAN+rVV10", "program": "our DFT code", "energy_above_hull_meV_per_atom": 25, "magnetic_order": "none"}, "notes_on_the_results": {"notes": ["VASP then ran HSE06 on three of the defect's structures and on the perfect cell, with the atoms held. Those are the states that were stable in r²SCAN or might become so, and the hybrid hasn't tested any other charge. The valence-band top is the perfect cell's highest level, moved by r²SCAN's step from its k-point to the true top, and the gap of 0.7 eV is HSE06's by our DFT code. These values leave out spin–orbit coupling, which narrows the ground state's gap by 0.12 eV.", "As the Fermi level rises through the gap, the defect's charge goes from +2 to +1, then 0. (+2/+1) is shallow: no deeper state of its electron was found, and a hydrogen-like model with a calculated band mass of 0.084 free-electron masses binds it by roughly 0.035 eV. (+1/0) is shallow: no deeper state of its electron was found, and a hydrogen-like model with a calculated band mass of 0.084 free-electron masses binds it by under 0.01 eV. No negative state was found to be stable in the gap.", "Counting from the valence-band top, the study from r²SCAN+rVV10's energies, in the same gap, has (+2/0) at 0.67 eV.", "At a charge of +2, it has 4 Te at 2.78 Å, where Ag had 4 Te at 2.75 Å.", "No run was made at a negative charge, since the search stops where PBEsol shows no level of the defect's own for more electrons, so such a state isn't ruled out."]}, "run_times": {"this_property": ["Our DFT code, r²SCAN single point, 2 runs (8 atoms): 6 s (36 k-points) and 9 s (144 k-points) on 4 vCPUs (AMD EPYC 9R45).", "Our DFT code, r²SCAN single point with band energies, 4 runs (8 atoms): from 10 s (100 k-points, bands at 3 k-points) to 29 s (100 k-points, bands at 78 k-points) on 4 vCPUs (Intel Xeon), summing to 65 s.", "Our DFT code, HSE06 single point with band energies (8 atoms, 147 k-points, bands at 4 k-points): 2.3 min on 16 vCPUs (AMD EPYC).", "Our DFT code, HSE06 single point (8 atoms, 147 k-points): 84 s on 16 vCPUs (Intel Xeon).", "Our DFT code, r²SCAN DFPT permittivity and Born charges with their ground state (8 atoms, 36 k-points): 3.2 min on 4 vCPUs (Intel Xeon 6975P-C).", "Our DFT code, r²SCAN DFPT Γ-point phonons with their ground state (8 atoms, 36 k-points): 26 min on 4 vCPUs (Intel Xeon Platinum 8375C).", "pydefect, finite-size charge corrections, 11 runs: 1 to 2 s each on 4 vCPUs, summing to 20 s.", "Its runs, timed or not, include those on the perfect crystal, and the semilocal search for the defect's structures."]}}